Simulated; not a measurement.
{"formula": "Ba2AgTaO6", "space_group": "Fm-3m", "property": "lattice thermal conductivity", "of": {"temperature_K": 600}, "method": {"name": "the phonons' Boltzmann equation with three-phonon, four-phonon and isotope scattering but none by spins, and wave-like tunnelling between branches, on forces from r²SCAN", "program": "The DFT code, phono3py 4.13 and FourPhonon 1.3, with our own scripts for the force constants", "known_error": "In our test of r²SCAN near 300 K on 7 crystals with such strongly damped phonons, it was typically a factor of 1.4 from the measured value, and mostly too low. None of those was a metal or a magnet, or held hydrogen."}, "notes": ["The crystal is taken as perfectly ordered, and any mixing of its elements on one kind of site, as in a solid solution, would usually lower the conductivity, and greatly if their masses differ widely.", "The conductivity is a mean over directions, for the perfect lattice as it is at 0 K, whether or not that survives to this temperature.", "The force constants were fitted to the forces in 26 randomly displaced supercells, with Born charges found by perturbation theory with PBEsol+U, on the crystal as relaxed in that, with a U of 5 eV on Ag.", "The strongest bonds set the cubic forces' share, which says little of a loosely held atom.", "The carriers' medians are weighted by the heat that each mode carries, and that of the free path needn't be the product of the other two. These medians follow whichever modes still carry the heat, so more scattering can raise them.", "Branches are counted from the lowest at each wavevector.", "The phonons' mesh has 729 wavevectors, and a listed mode's share of the heat is that of all its equivalent wavevectors together. The modes nearest Γ also stand for the longer waves that the mesh misses, so their shares, and those of the lowest frequencies, depend on the mesh. The four-phonon rates are sampled at random, so the lifetime and share of a mode that is scattered mostly that way can be far off.", "Tunnelling between branches is in the conductivity, and is left out of the shares of the heat and of the medians.", "The heat capacity and the diffusivity too are the vibrations' alone.", "Wavevectors q are in the reciprocal axes of the conventional cell.", "The values leave out spin–orbit coupling.", "The remaining notes are on the crystal's structure and ground state.", "r²SCAN can choose the wrong magnetic order, or give one to a crystal that really has none."], "caution": "Some of these results are doubtful; see the notes after them.", "structure": {"cell": {"a": 8.287}, "sites": [["Ag", "4a", 0, 0, 0], ["Ba", "8c", 0.25, 0.25, 0.25], ["Ta", "4b", 0.5, 0.5, 0.5], ["O", "24e", 0.2615, 0, 0]], "relaxed_in": "r²SCAN", "starting_structure": "a calculated one from the Alexandria database"}, "values": {"conductivity_W_per_m_K": 2.4, "isotopically_pure_conductivity_W_per_m_K": 2.4, "conductivity_in_100_nm_grains_W_per_m_K": 2.1, "frequency_below_which_heat_is_carried_in_100_nm_grains_cm-1": {"50%": 75, "90%": 270}, "percent_of_heat_by_the_lowest_three_branches_in_100_nm_grains": 57, "lattice_thermal_diffusivity_mm2_per_s": 0.85, "isochoric_heat_capacity_MJ_per_m3_K": 2.78, "heat_carriers": {"median_free_path_nm": 7.4, "median_speed_km_per_s": 2.6, "median_lifetime_ps": 3.2, "percent_of_heat_capacity_that_carries_half_the_heat": 1.5}, "frequency_below_which_heat_is_carried_cm-1": {"50%": 72, "90%": 249}, "percent_of_heat_by_frequency_cm-1": {"0 to 50": 33, "50 to 100": 32, "100 to 150": 16, "150 to 200": 6, "200 to 250": 3, "250 to 300": 3, "300 to 350": 3, "over 350": 4}, "percent_of_heat_by_branch": {"1": 18, "2": 18, "3": 26, "4": 1, "5": 1, "6": 1, "7 to 30": 34}, "modes_that_carry_the_most_heat": [{"branch": 3, "at": "q = (1/9, 1/9, 1/9)", "equivalent_wavevectors": 8, "frequency_cm-1": 41, "speed_km_per_s": 5.2, "lifetime_ps": 11, "percent_of_heat": 8.8}, {"branch": 3, "at": "q = (1/3, 1/9, 1/9)", "equivalent_wavevectors": 24, "frequency_cm-1": 75, "speed_km_per_s": 4.5, "lifetime_ps": 4.5, "percent_of_heat": 5.8}, {"branch": 3, "at": "q = (2/9, 0, 0)", "equivalent_wavevectors": 6, "frequency_cm-1": 46, "speed_km_per_s": 5.0, "lifetime_ps": 8.0, "percent_of_heat": 4.3}, {"branch": 3, "at": "q = (2/9, 2/9, 0)", "equivalent_wavevectors": 12, "frequency_cm-1": 65, "speed_km_per_s": 4.8, "lifetime_ps": 5.1, "percent_of_heat": 4.1}, {"branch": 2, "at": "q = (1/9, 1/9, 1/9)", "equivalent_wavevectors": 8, "frequency_cm-1": 22, "speed_km_per_s": 2.8, "lifetime_ps": 13, "percent_of_heat": 3.1}, {"branch": 1, "at": "q = (1/9, 1/9, 1/9)", "equivalent_wavevectors": 8, "frequency_cm-1": 22, "speed_km_per_s": 2.8, "lifetime_ps": 13, "percent_of_heat": 3.1}, {"branch": 1, "at": "q = (1/3, 1/9, 1/9)", "equivalent_wavevectors": 24, "frequency_cm-1": 42, "speed_km_per_s": 2.6, "lifetime_ps": 5.7, "percent_of_heat": 2.6}, {"branch": 2, "at": "q = (1/3, 1/9, 1/9)", "equivalent_wavevectors": 24, "frequency_cm-1": 43, "speed_km_per_s": 2.6, "lifetime_ps": 5.4, "percent_of_heat": 2.5}], "heat_capacity_weighted_anharmonic_linewidth_percent_of_frequency": 6.5, "cubic_forces_at_classical_thermal_displacements_percent_of_harmonic": 27, "four_phonon_percent_of_heat_carrying_phonons_scattering": 23, "tunnelling_percent_of_conductivity": 19}, "ground_state": {"method": "r²SCAN", "program": "dft", "energy_above_hull_meV_per_atom": 59, "magnetic_order": "antiferromagnetic"}, "notes_on_the_results": {"notes": ["The forces are those of the antiferromagnetic state that was calculated, at 0 K. Its spins then have less symmetry than the crystal, so the fit averages the force constants over their domains, and misses the harmonic forces by 3.1%. Heat that the spins carry is left out, and so is their scattering of phonons. That scattering would lower the lattice's part, above all where the spins are disordered. In our test at 300 K, MnF₂, MnO and MnTe, and NiO and Fe₂O₃ with a U, came out at 0.7 to 1.4 times their measured conductivities, but Cr₂O₃ at 3.4 times.", "The conductivity would be 34% higher without four-phonon scattering, and 1% lower in the relaxation-time approximation.", "Our own correction for the longest sound waves, which phono3py's mesh samples poorly, gives 10% of the conductivity.", "The grains' walls are taken to scatter every phonon. The conductivity in grains includes 0.45 W/(m K) of tunnelling, which was calculated again with the walls' scattering added to the modes' widths.", "Tunnelling isn't calculated again for the mean values without four-phonon scattering and with one isotope of each element, but is held at 0.45 W/(m K).", "By the fitted force constants, the lowest optical mode at Γ is 67 cm⁻¹, with 100% of its kinetic energy on O; and the lowest mode of the waves that double the cell, at L, is 74 cm⁻¹, moving the atoms mostly across the wavevector, with 65% of its kinetic energy on Ba and 27% on Ta. A mode can be low because its atoms are heavy, so these shares needn't show which atom is held most loosely.", "At 600 K its phonons are strongly damped. Heat then also shifts their frequencies, which is left out, and can change the value by a third or more.", "A separate calculation of its harmonic spectrum, by frozen waves, found no imaginary mode at its own wavevectors.", "The remaining notes are on the crystal's structure and ground state.", "Without a U, the gap in r²SCAN of a compound with moments on an open d shell can be several times too narrow."]}, "run_times": {"this_property": ["Drawing of randomly displaced supercells: 1 s on 4 vCPUs (AMD EPYC).", "r²SCAN single point, 30 runs (spin-polarised): from 18 s (60 atoms, 2×2×2 k-mesh) to 72 s (100 atoms, 12 k-points) on 16 vCPUs (AMD EPYC), summing to 19 min.", "PBEsol+U single point, 9 runs (20 atoms, spin-polarised): from 9 s (25 k-points, light settings) to 28 s (196 k-points) on 4 vCPUs (AMD EPYC), summing to 2.8 min.", "PBEsol+U single point (20 atoms, 200 k-points, spin-polarised): 10 s on 16 vCPUs (AMD EPYC).", "PBEsol+U search for the lowest filling of the orbitals, 2 runs (20 atoms, 16 k-points, spin-polarised, light settings): 6 to 28 s each on 4 vCPUs (AMD EPYC).", "PBEsol+U relaxation (20 atoms, 64 k-points, spin-polarised, 5 steps): 11 s on 16 vCPUs (AMD EPYC).", "PBEsol+U single point with band energies, 4 runs (20 atoms, 196 k-points, spin-polarised): from 11 s (bands at 19 k-points) to 20 s (bands at 74 k-points) on 16 vCPUs (AMD EPYC), summing to 70 s.", "PBEsol+U DFPT permittivity and Born charges with their ground state, 2 runs (20 atoms, spin-polarised): 4.1 min (196 k-points, 256-point k-mesh for the field's response in a reduced basis) and 12 min (500 k-points, 2,048-point k-mesh for the field's response in a reduced basis) on 32 vCPUs.", "phono3py and FourPhonon, phonon Boltzmann transport with three-phonon scattering and randomly sampled four-phonon processes, after a fit of force constants to given forces (10 atoms, 729 three-phonon q-points): 45 s on 16 vCPUs (AMD EPYC).", "Together these used 14 vCPU-hours."]}}